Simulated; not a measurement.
{"formula": "Er2Mo3O10(SeO3)2·H2O", "space_group": "P2_1/m", "property": "band gap under pressure", "method": {"name": "r²SCAN, from cells of slightly less and more volume with the shape and atoms relaxed, at 0 K", "program": "our DFT code", "known_error": "In our tests of r²SCAN on nine mostly stiff crystals without moments, the gap's dE/d ln V was on average 1.0 eV from the measured one and its dE/dP 7 meV per GPa, though a soft crystal's error per GPa can be many times that; none of those tests used our PAW files with 4f in the core."}, "notes": ["With 4f held in the core, the band edges are those of the other electrons, and the real crystal may have a 4f level between them.", "The remaining notes are on the crystal's structure and ground state.", "Er is calculated as trivalent, with its 4f electrons held in the core, so their moment and levels are left out. Its PAW file is pslibrary's, regenerated with an added f projector that was set by agreement with VASP.", "The gap in r²SCAN is typically 20 to 30% too narrow, by our tests."], "values": {"gap_slope_with_pressure_meV_per_GPa": -38.6, "gap_slope_with_log_volume_eV": 3.01, "least_direct_gap_slope_with_log_volume_eV": 2.76, "hydrostatic_bulk_modulus_GPa": 77.9}, "structure": {"cell": {"a": 6.721, "b": 7.171, "c": 14.084, "beta": 99.53}, "sites": [["Er", "2e", 0.116, 0.25, 0.039], ["Er", "2e", 0.7551, 0.25, 0.6232], ["Mo", "2e", 0.6321, 0.25, 0.1668], ["Mo", "4f", 0.2905, 0.0042, 0.6365], ["H", "4f", 0.2509, 0.1431, 0.8559], ["Se", "2e", 0.2412, 0.25, 0.3082], ["Se", "2e", 0.7087, 0.25, 0.8837], ["O", "2e", 0.1995, 0.25, 0.8877], ["O", "2e", 0.2993, 0.25, 0.1963], ["O", "2e", 0.4097, 0.25, 0.6295], ["O", "2e", 0.4761, 0.25, 0.0552], ["O", "2e", 0.7302, 0.25, 0.3238], ["O", "2e", 0.788, 0.25, 0.7767], ["O", "2e", 0.8744, 0.25, 0.1373], ["O", "4f", 0.0471, 0.0741, 0.6433], ["O", "4f", 0.1494, 0.573, 0.0549], ["O", "4f", 0.2675, 0.5675, 0.5177], ["O", "4f", 0.3794, 0.0604, 0.356], ["O", "4f", 0.3769, 0.5048, 0.7859]], "relaxed_in": "r²SCAN", "starting_structure": "a measured one from the Crystallography Open Database"}, "ground_state": {"method": "r²SCAN", "program": "our DFT code", "energy_above_hull_meV_per_atom": 0, "band_gap_eV": 1.57, "magnetic_order_without_4f_moments": "none"}, "notes_on_the_results": {"notes": ["With 2% less and more volume (steps of 0.02 in ln V), and the shape and atoms relaxed, the pressure changes by +1.62 and −1.49 GPa, which is a bulk modulus of 77.9 GPa. Each 1% of volume changes a by 0.37%, b by 0.19% and c by 0.44%, and the angles too.", "The r²SCAN gap changes by −61 meV when squeezed and by +59 meV when stretched, so dE/d ln V is 3.01 eV and dE/dP is −38.6 meV per GPa.", "The least direct gap changes by −57 meV when squeezed and by +54 meV when stretched, so its dE/d ln V is 2.76 eV and its dE/dP is −35.5 meV per GPa."]}, "run_times": {"this_property": ["Our DFT code, r²SCAN relaxation in a fixed cell, 9 runs (52 atoms, 60 k-points): from 63 s (4 steps) to 2.4 min (10 steps) on 16 vCPUs, summing to 15 min.", "Our DFT code, r²SCAN single point with band energies, 3 runs (52 atoms, 18 k-points): from 22 s (bands at 29 k-points) to 25 s (bands at 40 k-points) on 16 vCPUs (Intel Xeon), summing to 71 s.", "Together these used 4.3 vCPU-hours."]}}